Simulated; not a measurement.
{"formula": "CsSmMnSe3", "space_group": "Cmcm", "property": "phonon spectrum", "method": {"name": "harmonic phonons by finite displacements in r²SCAN+rVV10", "program": "Our DFT code for the forces and phonopy 4.13 for the interpolation, with our own scripts for the force constants and sums", "known_error": "In our tests of r²SCAN on magnetic insulators, mostly with a U, the highest optical frequency at Γ, without any longitudinal shift, was typically 1% from the measured one and at worst 35% (17 crystals), and the entropy, which lacks the spins' part, up to 22% too low (4)."}, "notes": ["The force constants are from frozen waves at 12 distinct wavevectors, on a superlattice that is at least 16 Å across.", "Its magnetic state has less symmetry than its space group, as has any distortion that comes with it, which can split modes, and where it makes two kinds of one named point, the softer is listed.", "The LO–TO splitting is from Born charges and ε∞ found by perturbation theory in our DFT code with PBEsol+U, on the crystal as relaxed in PBEsol+U, with a U of 3.9 eV on Mn, so the longitudinal modes and the highest frequency are less sure than the rest.", "The optical frequencies at Γ are without the shift of the longitudinal modes.", "The sums over the modes are given whether or not the crystal survives to each temperature, and leave out anharmonicity, thermal expansion and the spins' part.", "The sums also lack the part of the 4f electrons that are held in the core.", "An instability between the calculated wavevectors could be missed, as could a weak one to a uniform strain.", "The Debye temperature is that of a Debye spectrum with the same mean frequency, and can lie far from the usual one, which rests on the sound waves.", "The dispersion's lines are in the reciprocal axes of the conventional cell, and run from Γ up to the wave that doubles the primitive cell. A point with * is interpolated, which is least sure for the lowest branches, and can make a real mode imaginary. At ζ = 0 the longitudinal modes have their shift for that direction. The moments make some equivalent directions unlike. Each line is only one of those, and its indices don't say which.", "Wavevectors q are in the reciprocal axes of the conventional cell. After ≡ comes the shortest equivalent one.", "Our tests of these vibrations against measurement had no crystal with a partly filled 4f shell in the core.", "The remaining notes are on the crystal's structure and ground state.", "Sm is calculated as trivalent, with its 4f electrons held in the core, so their moment and levels are left out. Its PAW file is pslibrary's, regenerated with an added f projector that was set by agreement with VASP.", "Sm's empty 4f level may really lie below the conduction band, and narrow the gap.", "Without a U, the gap in r²SCAN+rVV10 of a compound with moments on an open d shell can be several times too narrow.", "r²SCAN+rVV10 can choose the wrong magnetic order, or give one to a crystal that really has none."], "values": {"has_imaginary_modes": false, "highest_frequency_cm-1": 261, "optical_frequencies_at_gamma_cm-1": [35, 46, 47, 48, 56, 57, 57, 74, 81, 82, 82, 84, 93, 105, 118, 124, 125, 126, 126, 142, 146, 147, 152, 159, 166, 170, 179, 192, 193, 212, 229, 251, 255], "highest_longitudinal_frequency_at_gamma_cm-1": 261, "frequencies_at_zone_boundary_cm-1": {"q = (1, 0, 0) ≡ (0, 1, 0)": [19, 27, 28, 39, 41, 49, 50, 56, 58, 61, 62, 79, 79, 81, 84, 93, 106, 121, 123, 125, 126, 126, 141, 149, 149, 153, 162, 167, 173, 179, 192, 194, 213, 236, 251, 254], "q = (0, 0, 1/2)": [20, 20, 30, 30, 42, 42, 57, 57, 65, 65, 70, 70, 82, 82, 88, 88, 111, 111, 124, 124, 126, 126, 143, 143, 156, 156, 161, 161, 191, 191, 192, 192, 220, 220, 259, 259], "q = (1, 0, 1/2) ≡ (0, 1, 1/2)": [28, 28, 42, 42, 50, 50, 50, 50, 58, 58, 69, 69, 78, 78, 88, 88, 112, 112, 125, 125, 126, 126, 143, 143, 157, 157, 161, 161, 185, 185, 192, 192, 223, 223, 255, 255], "q = (1/2, 1/2, 0)": [37, 38, 46, 55, 61, 63, 66, 66, 71, 74, 77, 78, 89, 102, 103, 106, 110, 111, 124, 128, 138, 139, 142, 147, 154, 158, 165, 166, 169, 178, 193, 204, 205, 210, 245, 254], "q = (1/2, 1/2, 1/2)": [38, 38, 52, 52, 62, 62, 66, 66, 75, 75, 80, 80, 92, 92, 104, 104, 110, 110, 126, 126, 139, 139, 146, 146, 153, 153, 167, 167, 173, 173, 201, 201, 206, 206, 250, 250]}, "dispersion_cm-1": {"(ζ, 0, 0)": {"ζ = 0": [0, 0, 0, 35, 46, 47, 48, 56, 57, 58, 74, 81, 82, 82, 84, 94, 105, 118, 124, 125, 126, 142, 146, 147, 152, 159, 163, 166, 170, 179, 192, 212, 215, 229, 251, 255], "ζ = 1/2*": [38, 38, 47, 55, 60, 62, 63, 67, 71, 75, 77, 78, 89, 102, 103, 106, 110, 110, 124, 128, 138, 139, 142, 147, 154, 158, 165, 166, 169, 178, 193, 204, 205, 210, 245, 254], "ζ = 1": [19, 27, 28, 39, 41, 49, 50, 56, 58, 61, 62, 79, 79, 81, 84, 93, 106, 121, 123, 125, 126, 126, 141, 149, 149, 153, 162, 167, 173, 179, 192, 194, 213, 236, 251, 254]}, "(0, ζ, 0)": {"ζ = 0": [0, 0, 0, 35, 46, 47, 48, 56, 57, 57, 76, 81, 82, 84, 92, 93, 105, 120, 124, 125, 126, 126, 142, 146, 147, 152, 159, 166, 178, 179, 192, 193, 212, 236, 251, 255], "ζ = 1/2*": [13, 18, 27, 31, 42, 48, 52, 54, 56, 60, 70, 81, 81, 84, 86, 93, 105, 120, 123, 125, 126, 126, 141, 148, 148, 153, 161, 167, 175, 179, 192, 193, 213, 236, 251, 254], "ζ = 1": [19, 27, 28, 39, 41, 49, 50, 56, 58, 61, 62, 79, 79, 81, 84, 93, 106, 121, 123, 125, 126, 126, 141, 149, 149, 153, 162, 167, 173, 179, 192, 194, 213, 236, 251, 254]}, "(0, 0, ζ)": {"ζ = 0": [0, 0, 0, 35, 46, 47, 48, 56, 57, 59, 74, 81, 82, 82, 84, 93, 111, 118, 124, 125, 126, 126, 142, 147, 152, 153, 159, 170, 179, 192, 193, 197, 212, 229, 255, 261], "ζ = 1/4*": [10, 16, 25, 33, 42, 46, 51, 56, 57, 63, 73, 80, 81, 83, 84, 92, 111, 115, 124, 125, 126, 126, 142, 145, 153, 155, 159, 166, 184, 192, 193, 196, 215, 226, 256, 261], "ζ = 1/2": [20, 20, 30, 30, 42, 42, 57, 57, 65, 65, 70, 70, 82, 82, 88, 88, 111, 111, 124, 124, 126, 126, 143, 143, 156, 156, 161, 161, 191, 191, 192, 192, 220, 220, 259, 259]}}, "density_of_states": {"bin_width_cm-1": 20, "percent_of_modes": [0, 7, 11, 16, 7, 8, 11, 14, 8, 3, 8, 1, 6, 0]}, "mean_frequency_cm-1": 122, "mean_frequency_by_element_cm-1": {"Cs": 56, "Sm": 105, "Mn": 170, "Se": 133}, "debye_temperature_of_the_mean_frequency_K": 234, "widest_gap_cm-1": 9, "branch_groups": [{"branches": 34, "range_cm-1": [0, 236], "kinetic_energy_percent": {"Se": 51, "Cs": 18, "Sm": 17, "Mn": 14}}, {"branches": 2, "range_cm-1": [245, 261], "kinetic_energy_percent": {"Mn": 68, "Se": 29}}], "zero_point_energy_meV_per_atom": 22.6, "vibrational_free_energy_meV_per_atom": {"50 K": 21, "100 K": 15, "200 K": -13, "298 K": -51, "600 K": -214, "1000 K": -489}, "vibrational_entropy_J_per_K_mol_atoms": {"50 K": 7.5, "100 K": 18.1, "200 K": 33.0, "298 K": 42.4, "600 K": 59.5, "1000 K": 72.2}, "isochoric_heat_capacity_J_per_K_mol_atoms": {"50 K": 11.4, "100 K": 19.0, "200 K": 23.1, "298 K": 24.1, "600 K": 24.7, "1000 K": 24.9}, "isochoric_specific_heat_at_298_K_J_per_g_K": 0.251, "mean_on_site_force_constant_N_per_m": {"Cs": 27, "Sm": 119, "Mn": 110, "Se": 94}, "rms_displacement_along_one_axis_at_298_K_Å": {"Cs": 0.157, "Sm": 0.107, "Mn": 0.115, "Se": 0.111}, "rms_displacement_along_one_axis_at_0_K_Å": {"Cs": 0.05, "Sm": 0.038, "Mn": 0.049, "Se": 0.045}, "rms_displacement_by_axis_at_298_K_Å": {"Cs": {"a": 0.138, "b": 0.131, "c": 0.195}, "Sm": {"a": 0.092, "b": 0.133, "c": 0.089}, "Mn": {"a": 0.108, "b": 0.134, "c": 0.102}, "Se": {"a": 0.107, "b": 0.12, "c": 0.107}}}, "structure": {"cell": {"a": 4.231, "b": 15.733, "c": 11.189}, "sites": [["Cs", "4c", 0, 0.2606, 0.25], ["Sm", "4a", 0, 0, 0], ["Mn", "4c", 0, 0.5403, 0.25], ["Se", "4c", 0, 0.947, 0.25], ["Se", "8f", 0, 0.3786, 0.5593]], "relaxed_in": "r²SCAN+rVV10", "starting_structure": "a measured one from the Crystallography Open Database"}, "ground_state": {"method": "r²SCAN+rVV10", "program": "our DFT code", "energy_above_hull_meV_per_atom": 0, "magnetic_order_without_4f_moments": "antiferromagnetic"}, "notes_on_the_results": {"notes": ["The zone's boundary is listed only where a wave doubles the cell. The softest mode there has 47% of its kinetic energy on Se, 33% on Sm and 11% on Mn, and moves the atoms mostly along c.", "The forces are those of its calculated antiferromagnetic order at 0 K."]}, "run_times": {"this_property": ["Our DFT code, r²SCAN+rVV10 single point, 137 runs (spin-polarised): from 41 s (24 atoms, 32 k-points) to 5.2 min (48 atoms, 16 k-points) on 16 vCPUs, summing to 5.3 h.", "Our DFT code, PBEsol+U single point (24 atoms, 12 k-points, spin-polarised): 52 s on 4 vCPUs (AMD EPYC).", "Our DFT code, PBEsol+U single point (24 atoms, 60 k-points, spin-polarised): 39 s on 16 vCPUs (AMD EPYC).", "Our DFT code, PBEsol+U relaxation (24 atoms, 12 k-points, spin-polarised, 6 steps): 1.7 min on 16 vCPUs (AMD EPYC).", "Our DFT code, PBEsol+U single point with band energies, 2 runs (24 atoms, 60 k-points, spin-polarised): 47 s (bands at 26 k-points) and 81 s (bands at 50 k-points) on 16 vCPUs (AMD EPYC).", "Our DFT code, PBEsol+U DFPT permittivity and Born charges with their ground state (24 atoms, 24 k-points, 192-point k-mesh for the field's response in a reduced basis, spin-polarised): 18 min on 32 vCPUs (Intel Xeon).", "phonopy, phonon spectrum and thermal properties from given force constants (12 atoms): 5 s on 4 vCPUs (Intel Xeon).", "phonopy, phonon density of states from given force constants (12 atoms): 2 s on 4 vCPUs (Intel Xeon).", "phonopy, phonon dispersion from given force constants (12 atoms): 2 s on 4 vCPUs (Intel Xeon).", "Together these used 95 vCPU-hours."]}}